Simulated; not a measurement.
{"formula": "LaAsO3", "space_group": "P2_1/m", "property": "band gap's change with temperature", "method": {"name": "the non-adiabatic theory of Allen, Heine and Cardona, with r²SCAN's electrons and harmonic phonons from displaced atoms in a supercell", "program": "VASP 6.6.1, with our DFT code for the Born charges, the electronic permittivity and the expansion's effect on the gap; UPET 0.3.1 for the learned potentials; phonopy 4.13.0 to test the phonons; and our own scripts for the force constants, the longest polar waves, Fröhlich's estimate and the expansion", "known_error": "In our tests on tetrahedral group IV, III–V and II–VI semiconductors, 12 slopes near 300 K were typically 12% off measurement, mostly too gentle, and 15 zero-point shifts 40% off (most against the values in Miglio et al., arXiv:2011.12765), mostly too large in size, but other crystals may err far more: in LiH the method missed nearly all of the gap's measured fall from 0 to 300 K."}, "notes": ["The thermal expansion is by the quasi-harmonic approximation to first order, in the learned potential PET-MAD, on a structure that the potential relaxed and DFT didn't. Its strains are put on the cell that is given, and DFT gives their effect on the gap.", "Such potentials' expansions are typically 10 to 20% off measurement, and sometimes far more, and they often err on which axis expands more.", "The phonons were calculated in one supercell, of 40 atoms and with one wave vector for its electrons, and interpolated to a mesh of 16×18×12, with a correction for longer polar waves.", "A broadening of the levels by 20 meV leaves the polar phonons' part of the slope unsure by about 20%, and usually too steep.", "r²SCAN puts the empty f bands of La too low, so its conduction edge may have more f character than the real one, and shift differently.", "Each shift, and each change of the cell, is from the static crystal, whose atoms are at rest. A band edge's shift is positive upward in energy. The edges' wave vectors are the ground state's, and a real or warm crystal may order its valleys otherwise. Excitons, spin–orbit coupling and the phonons' anharmonicity are left out.", "Fröhlich's binding, αħω, is what the field of the polar phonons alone would give a carrier at its band edge, and is only for comparison. Its mass is the square of the mean of √m over directions and over the edge's bands, a polar phonon's energy from the edge.", "A band edge's k is in the reciprocal vectors of the cell that is given.", "The remaining notes are on the crystal's structure and ground state.", "The gap in r²SCAN is typically 20 to 30% too narrow, by our tests."], "caution": "Some of these results are doubtful; see the notes after them.", "structure": {"cell": {"a": 4.444, "b": 5.321, "c": 6.231, "beta": 105.59}, "sites": [["La", "2e", 0.1629, 0.25, 0.2966], ["As", "2e", 0.4223, 0.25, 0.8532], ["O", "2e", 0.8272, 0.25, 0.8797], ["O", "4f", 0.3071, 0.0031, 0.6581]], "relaxed_in": "r²SCAN", "starting_structure": "a calculated one from the Materials Project"}, "values": {"slope_at_300_K_meV_per_K": null, "zero_point_shift_meV": null, "shift_at_300_K_meV": null}, "ground_state": {"method": "r²SCAN", "program": "our DFT code", "energy_above_hull_meV_per_atom": 0, "band_gap_eV": 3.18, "magnetic_order": "none"}, "notes_on_the_results": {"notes": ["No value is given.", "In r²SCAN a phonon branch is imaginary or nearly so between the wave vectors that were calculated.", "Either the crystal is close to a distortion or the interpolation fails, and harmonic averages can't be trusted.", "The run's numbers follow all the same, and may be far off.", "At a fixed lattice, zero-point motion moves the valence edge (at the zone-boundary point k = (0.5, 0, −0.5)) by +203 meV and the conduction edge (at a point near k = (0.5, 0.23, −0.5)) by −227, and so the gap by −430.", "At 300 K these are +267, −300 and −566 meV.", "For comparison, the long-range field of polar phonons alone would bind a hole by 189 meV (α = 4.2, with ⟨√m⟩² = 1.7 electron masses), and an electron by 147 meV (α = 3.2, with ⟨√m⟩² = 1 electron masses).", "That is Fröhlich's αħω, with ε∞ = 4.6, ε₀ = 23.5 and a mean polar phonon of 46 meV.", "The phonons' mean energy is 39 meV.", "The atoms' root mean square displacements along one axis at 0 and 300 K are, in pm: O 6.2 and 10.8; As 3.7 and 7.9; La 3.5 and 8.7.", "The expansion changes the volume by +0.80% at 0 K and +1.97% at 300 K, by which temperature it has changed a by +0.48%, b by +0.86% and c by +0.66%.", "That would move the gap by +3 meV at 0 K and +5 meV at 300 K, with a slope of +0.005 meV/K.", "A check by a second learned potential gave no usable result.", "At a fixed lattice, the gap changes by −0.829 meV/K near 300 K.", "With that expansion, which is itself unsure, the gap's shifts at 0 and 300 K would be −427 and −562 meV, with a slope of −0.824 meV/K.", "None of these shifts is settled.", "Halving that mesh moves the shifts at 0 and 300 K by 32 and 23 meV, and the slope by 0.02 meV/K.", "Some phonons come out imaginary or next to zero from the interpolation, and the imaginary ones are left out.", "A second run, in a supercell of 80 atoms, didn't finish.", "In VASP's runs for the vibrations, the gap between the wave vectors of the ground state's edges is 3.15 eV before any shift."]}, "run_times": {"this_property": ["Our DFT code, r²SCAN single point, 5 runs (10 atoms): from 12 s (60 k-points) to 17 s (270 k-points) on 4 vCPUs, summing to 75 s.", "Our DFT code, r²SCAN DFPT permittivity and Born charges with their ground state (10 atoms, 60 k-points, further k-points of its own for the field's response): 15 s on 16 vCPUs (AMD EPYC).", "The learned potential PET-MAD, relaxation, and quasi-harmonic phonons in supercells (10-atom unit cell): 3.0 min on 4 vCPUs (Intel Xeon).", "Our DFT code, r²SCAN single point with band energies, 4 runs (10 atoms, 60 k-points, bands at 73 k-points): 11 to 13 s each on 4 vCPUs (AMD EPYC), summing to 48 s.", "The learned potential PET-OMat, relaxation, and quasi-harmonic phonons in supercells (10-atom unit cell): 2.1 min on 4 vCPUs (AMD EPYC).", "Our DFT code, r²SCAN single point with band energies, 3 runs (10 atoms, 60 k-points): from 8 s to 9 s (both of those: bands at 9 k-points) on 4 vCPUs (AMD EPYC), summing to 26 s."]}}